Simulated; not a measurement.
{"formula": "HgSe", "space_group": "F-43m", "property": "the elastic constants, and the bulk, shear and Young's moduli", "method": {"name": "small strains, starting from the crystal as relaxed in optB86b-vdW", "program": "VASP 6.6.1", "run_in": "optB86b-vdW", "as_run": ["VASP strained the relaxed crystal, in optB86b-vdW."], "in_general": "The cell is strained slightly along each independent direction, its atoms are relaxed, and the elastic constants are read from the stresses, in the ground state's own method and magnetic order. The moduli are Hill's means for a dense polycrystal at 0 K. They say how a perfect crystal gives at first, and nothing of when it yields or breaks. Our DFT code, VASP or ABINIT gives the forces and stresses, and our own scripts fit the constants to them. Outside our DFT code they also relax the atoms, and they correct VASP's stress for its cutoff."}, "notes": ["VASP strained the relaxed crystal, in optB86b-vdW."], "caution": "Some of these results are doubtful; see the notes after them.", "structure": {"cell": {"a": 6.201}, "sites": [["Hg", "4a", 0, 0, 0], ["Se", "4c", 0.25, 0.25, 0.25]], "relaxed_in": "optB86b-vdW", "starting_structure": "a measured one from the Crystallography Open Database"}, "values": {"bulk_modulus_in_GPa": 47, "shear_modulus_in_GPa": 12, "Young's_modulus_in_GPa": 33}, "notes_on_the_results": {"notes": ["Elastic constants in GPa (atoms relaxed under strains of about 2%): C₁₁ = 55.0, C₁₂ = 43.3, C₄₄ = 18.7.", "A polycrystal, by Hill's mean: bulk modulus 47.2 GPa, shear modulus 11.8 GPa, Young's modulus 32.6 GPa, Poisson's ratio 0.38. The crystal is so anisotropic that the mean is only a rough guide, since Reuss's and Voigt's bounds put the shear modulus between 10.0 and 13.6 GPa."]}, "run_times": {"this_calculation": ["The learned potential PET-OMat, finite-difference Hessian to precondition DFT's relaxation, 2 runs (2 atoms): 8 s each on 4 vCPUs (AMD EPYC).", "VASP, optB86b-vdW relaxation in a fixed cell for the elastic constants, 2 runs (2 atoms, 19×19×19 k-mesh, 3 steps): 5.7 to 8.8 min each on 16 vCPUs (AMD EPYC).", "Together these used 3.9 vCPU-hours."]}}